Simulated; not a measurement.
{"formula": "Na2Ni3O7", "space_group": "P-1", "property": "magnetic ground state among collinear orders", "method": {"name": "r²SCAN+U (U = 2.4 eV on Ni)", "program": "dft", "known_error": "On oxides and halides with a U in our tests, it told rightly whether a magnet has a net moment or is an antiferromagnet in 158 of 184, missed measured ordered moments by 0.3 μB on average, and gave an order to 10 of 11 that really have none. Its competing phases and elements may have used any of our builds. Put on one zero, their energies agreed within 0.13 meV per atom in nine of ten, but about one magnetic run in fifty ended in another state."}, "notes": ["In a compound of low-spin Fe, Co or Ni without moments, the gap in r²SCAN+U can be too wide as well as too narrow."], "caution": "Some of these results are doubtful; see the notes after them.", "structure": {"cell": {"a": 6.346, "b": 6.903, "c": 7.343, "alpha": 110.79, "beta": 101.09, "gamma": 112.36}, "sites": [["Na", "2i", 0.1769, 0.1851, 0.3836], ["Na", "2i", 0.245, 0.3012, -0.0258], ["Ni", "2i", 0.1414, 0.6425, 0.4245], ["Ni", "2i", 0.2838, 0.7836, 0.8584], ["Ni", "2i", 0.4292, 0.9235, 0.2827], ["O", "2i", 0.0457, 0.3596, 0.1972], ["O", "2i", 0.1134, 0.7976, 0.2732], ["O", "2i", 0.1901, 0.5145, 0.6122], ["O", "2i", 0.236, 0.9163, 0.6788], ["O", "2i", 0.3692, 0.6778, 0.0404], ["O", "2i", 0.377, 0.0551, 0.1079], ["O", "2i", 0.4699, 0.7944, 0.4612]], "relaxed_in": "r²SCAN+U (U = 2.4 eV on Ni)", "starting_structure": "a guess, made by putting other elements into another crystal's structure, and relaxing or resizing it with learned potentials"}, "values": {"magnetic_order": "none", "kind_of_order_is_decided_in_this_method": true, "net_moment_μB_per_formula_unit": 0.0}, "ground_state": {"method": "r²SCAN+U", "program": "dft", "energy_above_hull_meV_per_atom": 51}, "notes_on_the_results": {"notes": ["The crystal's relaxation moved far from the starting structure.", "No moments survive from a start with parallel spins."]}}